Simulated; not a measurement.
{"series": "Binding of CH₄N₂O, to give M(III) with 1 × urea, at a net charge of +3", "what_changes": "the element M", "about": "These values are gathered from the members' own records, and the series may have further members that aren't given here. A pair of members is compared in the methods that have both. The methods disagree on it if two put it in opposite orders, each by more than any stated margin, and it's otherwise too close to tell if one is within that margin. Signs are counted likewise. A percentage is null where the mean size is within the margin. Agreement between methods doesn't show that they're right.", "quantities": [{"quantity": "log₁₀ K of binding, with 12 outer waters", "methods_and_checks": ["Single points in def2-TZVPD and SMD water, with any CCSD(T) in a local approximation (DLPNO) and near its basis limit, on B3LYP-D4's structures and vibrations of the lowest forms that a learned potential proposed, at 25 °C. Any CCSD(T) has ωB97M-V's outer waters. All methods share their arrangements, which scatter by about 6 kJ/mol a solute, so small differences between members may be chance. Against 553 binding constants that were measured, or follow from measured constants, ωB97M-V's values with 12 outer waters were 2.5 powers of ten off on average (50% of their mean size), with a mean error of +1.8. The other methods' average misses were: PBE0-D3(BJ) 3.3, r²SCAN-D4 2.9, CCSD(T) 2.5 (on 131). Between like-charged cases that differ only in the ion or the ligand, the 2741 changes were off by 67% of their measured mean size, and 92% of the 1754 of a power of ten or more had the right sign. Within one oxidation state, the 2708 changes were off by 67% of their measured mean size, and 92% of the 1736 of a power of ten or more had the right sign. The check of ωB97M-V, whose marks were 2 powers of ten, 50% and 85%, was missed."], "members": [{"member": "Al", "note": "[Al(H₂O)₆]³⁺ + CH₄N₂O ⇌ [Al(CH₄N₂O)(H₂O)₅]³⁺ + H₂O.", "ωB97M-V": 0.6, "PBE0-D3(BJ)": 0.8, "r²SCAN-D4": 0.6, "CCSD(T)": 0.2}, {"member": "Fe", "note": "[Fe(H₂O)₆]³⁺ + CH₄N₂O ⇌ [Fe(CH₄N₂O)(H₂O)₅]³⁺ + H₂O.", "ωB97M-V": 3.2, "PBE0-D3(BJ)": 3.2, "r²SCAN-D4": 3.4}, {"member": "Ga", "note": "[Ga(H₂O)₆]³⁺ + CH₄N₂O ⇌ [Ga(CH₄N₂O)(H₂O)₅]³⁺ + H₂O.", "ωB97M-V": -0.7, "PBE0-D3(BJ)": -0.1, "r²SCAN-D4": -0.4, "CCSD(T)": -0.8}, {"member": "Ru", "note": "[Ru(H₂O)₆]³⁺ + CH₄N₂O ⇌ [Ru(CH₄N₂O)(H₂O)₅]³⁺ + H₂O.", "ωB97M-V": 0.9, "PBE0-D3(BJ)": 0.6, "r²SCAN-D4": 0.9}, {"member": "In", "note": "[In(H₂O)₆]³⁺ + CH₄N₂O ⇌ [In(CH₄N₂O)(H₂O)₅]³⁺ + H₂O.", "ωB97M-V": 0.5, "PBE0-D3(BJ)": 0.8, "r²SCAN-D4": 0.3, "CCSD(T)": 0.6}, {"member": "Ce", "note": "[Ce(H₂O)₈]³⁺ + CH₄N₂O ⇌ [Ce(CH₄N₂O)(H₂O)₇]³⁺ + H₂O.", "ωB97M-V": 1.9, "PBE0-D3(BJ)": 2.0, "r²SCAN-D4": 2.2}], "agreement": {"margin": 0.5, "all methods": {"on_each_member's_sign": {"agree": 3, "disagree": 0, "too_close_to_tell": 3}, "on_each_pair's_order": {"agree": 12, "disagree": 0, "too_close_to_tell": 3}}, "PBE0-D3(BJ) against ωB97M-V": {"on_each_member's_sign": {"agree": 4, "disagree": 0, "too_close_to_tell": 2}, "on_each_pair's_order": {"agree": 12, "disagree": 0, "too_close_to_tell": 3}, "mean_difference": 0.15, "mean_absolute_difference_as_percent_of_the_mean_size": 19.2, "mean_absolute_difference_in_changes_between_members_as_percent_of_their_mean_size": 22.9}, "r²SCAN-D4 against ωB97M-V": {"on_each_member's_sign": {"agree": 4, "disagree": 0, "too_close_to_tell": 2}, "on_each_pair's_order": {"agree": 12, "disagree": 0, "too_close_to_tell": 3}, "mean_difference": 0.1, "mean_absolute_difference_as_percent_of_the_mean_size": 12.8, "mean_absolute_difference_in_changes_between_members_as_percent_of_their_mean_size": 15.0}, "CCSD(T) against ωB97M-V": {"on_each_member's_sign": {"agree": 1, "disagree": 0, "too_close_to_tell": 2}, "on_each_pair's_order": {"agree": 2, "disagree": 0, "too_close_to_tell": 1}, "mean_difference": -0.133, "mean_absolute_difference_as_percent_of_the_mean_size": 33.3, "mean_absolute_difference_in_changes_between_members_as_percent_of_their_mean_size": 38.5}}}, {"quantity": "log₁₀ K of binding, with no outer waters", "methods_and_checks": ["Single points in def2-TZVPD and SMD water, with any CCSD(T) in a local approximation (DLPNO) and near its basis limit, on B3LYP-D4's structures and vibrations of the lowest forms that a learned potential proposed, at 25 °C. Each species' form was chosen by ωB97M-V, allowing for outer waters, and so needn't be its lowest without them, or in another method. Against 553 binding constants that were measured, or follow from measured constants, ωB97M-V's values with no outer waters were 9.3 powers of ten off on average (185% of their mean size), with a mean error of +9.3. The other methods' average misses were: PBE0-D3(BJ) 10.0, r²SCAN-D4 10.1, LC-ωPBE-D3(BJ) 10.4, CCSD(T) 9.1 (on 188). Between like-charged cases that differ only in the ion or the ligand, the 2741 changes were off by 121% of their measured mean size, and 93% of the 1754 of a power of ten or more had the right sign. Within one oxidation state, the 2708 changes were off by 120% of their measured mean size, and 93% of the 1736 of a power of ten or more had the right sign. The check of ωB97M-V, whose marks were 2 powers of ten, 50% and 85%, was missed."], "members": [{"member": "Al", "note": "[Al(H₂O)₆]³⁺ + CH₄N₂O ⇌ [Al(CH₄N₂O)(H₂O)₅]³⁺ + H₂O.", "ωB97M-V": 2.9, "PBE0-D3(BJ)": 3.1, "r²SCAN-D4": 2.8, "LC-ωPBE-D3(BJ)": 3.1, "CCSD(T)": 2.6}, {"member": "Fe", "note": "[Fe(H₂O)₆]³⁺ + CH₄N₂O ⇌ [Fe(CH₄N₂O)(H₂O)₅]³⁺ + H₂O.", "ωB97M-V": 4.4, "PBE0-D3(BJ)": 4.9, "r²SCAN-D4": 5.5, "LC-ωPBE-D3(BJ)": 4.6}, {"member": "Ga", "note": "[Ga(H₂O)₆]³⁺ + CH₄N₂O ⇌ [Ga(CH₄N₂O)(H₂O)₅]³⁺ + H₂O.", "ωB97M-V": 2.9, "PBE0-D3(BJ)": 3.0, "r²SCAN-D4": 2.8, "LC-ωPBE-D3(BJ)": 3.0, "CCSD(T)": 2.8}, {"member": "Ru", "note": "[Ru(H₂O)₆]³⁺ + CH₄N₂O ⇌ [Ru(CH₄N₂O)(H₂O)₅]³⁺ + H₂O.", "ωB97M-V": 3.9, "PBE0-D3(BJ)": 4.2, "r²SCAN-D4": 4.6, "LC-ωPBE-D3(BJ)": 3.7}, {"member": "In", "note": "[In(H₂O)₆]³⁺ + CH₄N₂O ⇌ [In(CH₄N₂O)(H₂O)₅]³⁺ + H₂O.", "ωB97M-V": 2.1, "PBE0-D3(BJ)": 2.2, "r²SCAN-D4": 2.0, "LC-ωPBE-D3(BJ)": 2.2, "CCSD(T)": 2.2}, {"member": "Ce", "note": "[Ce(H₂O)₈]³⁺ + CH₄N₂O ⇌ [Ce(CH₄N₂O)(H₂O)₇]³⁺ + H₂O.", "ωB97M-V": 0.8, "PBE0-D3(BJ)": 1.0, "r²SCAN-D4": 0.9, "LC-ωPBE-D3(BJ)": 0.9}], "agreement": {"margin": 0.5, "all methods": {"on_each_member's_sign": {"agree": 6, "disagree": 0}, "on_each_pair's_order": {"agree": 12, "disagree": 0, "too_close_to_tell": 3}}, "PBE0-D3(BJ) against ωB97M-V": {"on_each_member's_sign": {"agree": 6, "disagree": 0}, "on_each_pair's_order": {"agree": 13, "disagree": 0, "too_close_to_tell": 2}, "mean_difference": 0.233, "mean_absolute_difference_as_percent_of_the_mean_size": 8.2, "mean_absolute_difference_in_changes_between_members_as_percent_of_their_mean_size": 11.1}, "r²SCAN-D4 against ωB97M-V": {"on_each_member's_sign": {"agree": 6, "disagree": 0}, "on_each_pair's_order": {"agree": 13, "disagree": 0, "too_close_to_tell": 2}, "mean_difference": 0.267, "mean_absolute_difference_as_percent_of_the_mean_size": 12.9, "mean_absolute_difference_in_changes_between_members_as_percent_of_their_mean_size": 36.8}, "LC-ωPBE-D3(BJ) against ωB97M-V": {"on_each_member's_sign": {"agree": 6, "disagree": 0}, "on_each_pair's_order": {"agree": 13, "disagree": 0, "too_close_to_tell": 2}, "mean_difference": 0.0833, "mean_absolute_difference_as_percent_of_the_mean_size": 5.3, "mean_absolute_difference_in_changes_between_members_as_percent_of_their_mean_size": 9.8}, "CCSD(T) against ωB97M-V": {"on_each_member's_sign": {"agree": 3, "disagree": 0}, "on_each_pair's_order": {"agree": 1, "disagree": 0, "too_close_to_tell": 2}, "mean_difference": -0.1, "mean_absolute_difference_as_percent_of_the_mean_size": 6.3, "mean_absolute_difference_in_changes_between_members_as_percent_of_their_mean_size": 50.0}}}, {"quantity": "the product's shortest bond from the centre to that ligand, in Å", "methods_and_checks": ["B3LYP-D4 in C-PCM water, with no outer waters. Each species' form was chosen by ωB97M-V, allowing for outer waters, and so needn't be its lowest without them, or in another method."], "members": [{"member": "Al", "note": "In [Al(CH₄N₂O)(H₂O)₅]³⁺.", "B3LYP-D4": 1.824}, {"member": "Fe", "note": "In [Fe(CH₄N₂O)(H₂O)₅]³⁺.", "B3LYP-D4": 1.898}, {"member": "Ga", "note": "In [Ga(CH₄N₂O)(H₂O)₅]³⁺.", "B3LYP-D4": 1.92}, {"member": "Ru", "note": "In [Ru(CH₄N₂O)(H₂O)₅]³⁺.", "B3LYP-D4": 1.983}, {"member": "In", "note": "In [In(CH₄N₂O)(H₂O)₅]³⁺.", "B3LYP-D4": 2.123}, {"member": "Ce", "note": "In [Ce(CH₄N₂O)(H₂O)₇]³⁺.", "B3LYP-D4": 2.419}]}]}